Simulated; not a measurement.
{"property": "core-level binding energies and their shifts (XPS)", "surface": "bare Ir(111)", "species": "TiI4 (titanium tetraiodide), after a reaction on the surface. It is split into I2Ti (bonded to the surface's Ir) and 2 × I (bonded to the surface's Ir). Within the adsorbate 2 I–Ti bonds opened.", "structure_from": "r²SCAN+rVV10 in our DFT code relaxed it, after a search with a learned potential. That search was for the whole adsorbate and met this product on the way, so other products may lie lower, and the barrier to it wasn't calculated. In that functional it lies at -5.04 eV from the clean slab and the free adsorbate.", "series": ["Core levels of the products of the adsorption of compounds of Ti on bare Ir(111), changing the ligands", "Core levels of the products of the adsorption of TiI4 on the close-packed faces of bare metals, changing the metal"], "slab": "The slab was cut from the bulk crystal, with 4 atomic layers. The lowest 2 are held at the bulk's places. Here its cell has 64 Ir, Ti and 4 I in all, on 1.02 nm², which makes 0.98 of the added species per nm².", "definition": "A binding energy is the energy that takes one electron out of that atom's core shell, with the other electrons relaxed and the nuclei held, as in the main line of an X-ray photoelectron spectrum (XPS). It counts from the Fermi level. For a shift from a gas, the clean face's work function is added. A shift is this line less the other, so that a positive one is a higher binding energy. Its initial-state part is the change in the depth of the shell's Kohn–Sham level without a hole, and its final-state part is the rest, which is negative where the hole is better screened. Satellites, multiplets and vibrations are left out.", "method": "Plane-wave PAW DFT in VASP 6.6.1, in r²SCAN, RPBE and PBEsol, all on that one structure, with a cutoff of 450 eV, real-space projectors, Gaussian smearing of 0.15 eV, a shifted 3×3 mesh, and the Coulomb kernel cut off across the vacuum. The PAW files are Ir, Ti_sv and I. Each energy is the difference of two self-consistent total energies, with and without the hole (ΔSCF). The hole is spherical and has no spin, and the rest of the core is frozen. The runs have no spin. The electron goes to the Fermi level. Our own classical correction, for a charge and its mirror image with the calculated dipole, takes out the repulsion of the hole's periodic images. Charges are Bader's, from critic2, and count the hole's own. They're only a rough guide to a shift, since a hole makes its atom's basin swell, and the border between two atoms of one element moves easily. So a species' gain of Bader electrons overstates what the hole draws from the slab, most of all where its atom is bonded to the surface. A bond here is a distance within about 0.4 Å of the sum of two covalent radii.", "scale": "The calculation gives only differences, so each functional is made to match one measured line of each element, which no shift depends on: Ti 2p3/2 at 453.8 eV from the Fermi level in titanium (as given by the X-Ray Data Booklet); I 3d5/2 at 627.56 eV in HI gas (as given by Beach, 1985); Ir 4f7/2 at 60.8 eV from the Fermi level in iridium (as given by the X-Ray Data Booklet).", "known_errors": "Our lab check was on faces of metals, clean and with atoms or small molecules. r²SCAN missed 19 measured shifts of the substrate's own top atoms by 0.07 eV on average, or 20% of their mean size (RPBE by 0.06 eV and PBEsol by 0.06 eV), and by 0.1 at most, and had the right sign in 15 of the 15 of 0.2 eV or more. It missed 34 binding energies by 0.20 eV on average, or 0.05% (RPBE by 0.26 eV and PBEsol by 0.27 eV), and by 0.7 at most. In a change of those from one species or surface to another it missed by 0.29 eV, or 23% of the changes' mean size. That met our own marks. It had no case like this one, with such a species on this sort of substrate, so these values' errors may be larger. A transition metal's own line in a compound is less sure: r²SCAN missed 6 measured shifts of Ti, Cr, Fe and Co between gases by 0.45 eV on average, or 18% (HSE06 by 0.30 eV). The scale of Ti is set in a metallic crystal, and carries over to other materials less well. On such scales r²SCAN's binding energies of gases were off from measurements by -0.1 to +0.1 eV for Sn, -1.2 to -0.3 eV for Ti, -1.1 to -0.3 eV for Cr, +0.3 to +0.4 eV for Fe and +0.2 to +0.9 eV for Co (at most 0.3%), and no other element was tested. A distance between such a line and another element's has that error too, and shifts between like compounds should be surer. On the molecules by which we chose the PAW files, r²SCAN's shifts differed on average from those of all-electron PySCF, whose whole core relaxes, by 0.09 eV for Ti (3%; 3 molecules; 0.10 eV in the final-state part alone) and 0.05 eV for I (1%; 3 molecules; 0.32 eV in the final-state part alone). No all-electron calculation has tested the frozen core of Ir. In tests on Al, Cu or Ru, a line moved by 0.02 eV on average and 0.07 at most with the holes twice as far apart, at the same coverage (6 holes, in PBEsol); by 0.01 eV on average and 0.02 at most with a finer k-mesh (6 holes, in PBEsol); by 0.04 eV on average and 0.14 at most with a cutoff of 600 eV and exact projectors (6 holes, in r²SCAN). At the top of a tall species the holes' distance moved one by 0.11 eV. No thicker slab of a metal was tested. No shift of a surface species from a free molecule was checked against measurements, and such a one also has the error of the face's vacuum level. The lines are for this coverage, and include the field of the species in the other cells. In three PBEsol tests outside metals, a quarter of the coverage moved a line by 0.14 to 0.37 eV, or 14 to 27% of the species' change to the vacuum level. A line also depends on its structure: bonds 0.02 Å shorter moved one molecule's Hf 4f by 0.22 eV.", "substrate": {"about": "Its own lines are of a hole in a supercell of 64 atoms of the bulk crystal, at the slab's calculated lattice. The scales' crystals have lattices of their own, so even a pure metal's line can differ a little from the one that sets its scale.", "binding_energy_eV": {"Ir 4f7/2": {"r²SCAN": 60.81, "RPBE": 60.81, "PBEsol": 60.81}}, "clean_face's_work_function_eV": {"r²SCAN": 5.56, "RPBE": 5.35, "PBEsol": 5.64}, "work_function_with_the_species_in_r²SCAN_eV": 4.41}, "lines": [{"line": "Ti 2p3/2", "atom": "Ti1", "which_is": "Ti in I2Ti, bonded to 2 I, and to 4 Ir of the surface", "atoms_like_it_with_itself": 1, "bond_lengths_ang": {"I": [2.71, 2.71], "surface Ir": [2.34, 2.35, 2.94, 3.06]}, "height_over_the_clean_face's_outermost_heavy_atom_ang": 1.9, "doubt": "So cases with and without spin compare poorly.", "binding_energy_eV": {"RPBE": 454.36, "PBEsol": 454.35}, "shifts": [{"from": "free TiI4's Ti bonded to 4 I", "eV": {"RPBE": -3.07, "PBEsol": -2.83}, "initial-state_part_in_r²SCAN_eV": -0.76, "final-state_part_in_r²SCAN_eV": -2.4}], "in_r²SCAN": {"bader_charge_without_and_with_the_hole_e": [1.46, 1.1], "species'_gain_of_bader_electrons_with_the_hole": 1.23, "correction_for_the_hole's_images_already_included_eV": 0.0}}, {"line": "I 3d5/2", "atom": "I2", "which_is": "I, bonded to 3 Ir of the surface", "atoms_like_it_with_itself": 2, "bond_lengths_ang": {"surface Ir": [2.72, 2.75, 2.75]}, "height_over_the_clean_face's_outermost_heavy_atom_ang": 2.3, "binding_energy_eV": {"r²SCAN": 619.76, "RPBE": 619.82, "PBEsol": 619.83}, "shifts": [{"from": "free TiI4's I bonded to Ti", "eV": {"r²SCAN": -0.83, "RPBE": -0.91, "PBEsol": -0.7}, "initial-state_part_in_r²SCAN_eV": 1.87, "final-state_part_in_r²SCAN_eV": -2.7}], "in_r²SCAN": {"bader_charge_without_and_with_the_hole_e": [-0.02, 0.13], "species'_gain_of_bader_electrons_with_the_hole": 0.9, "correction_for_the_hole's_images_already_included_eV": 0.0}}, {"line": "I 3d5/2", "atom": "I3", "which_is": "I in I2Ti, bonded to Ti, and to Ir of the surface", "atoms_like_it_with_itself": 2, "bond_lengths_ang": {"Ti": [2.71], "surface Ir": [2.79]}, "height_over_the_clean_face's_outermost_heavy_atom_ang": 2.9, "binding_energy_eV": {"r²SCAN": 619.5, "RPBE": 619.55, "PBEsol": 619.54}, "shifts": [{"from": "free TiI4's I bonded to Ti", "eV": {"r²SCAN": -1.08, "RPBE": -1.17, "PBEsol": -0.98}, "initial-state_part_in_r²SCAN_eV": 1.03, "final-state_part_in_r²SCAN_eV": -2.11}], "in_r²SCAN": {"bader_charge_without_and_with_the_hole_e": [-0.38, 0.02], "species'_gain_of_bader_electrons_with_the_hole": 0.77, "correction_for_the_hole's_images_already_included_eV": -0.01}}, {"line": "Ir 4f7/2", "atom": "Ir4", "which_is": "surface Ir bonded to 9 Ir, and to I and Ti of the species", "atoms_like_it_with_itself": 2, "bond_lengths_ang": {"Ir": "2.68 to 2.77", "species I": [2.79], "species Ti": [3.06]}, "height_over_the_clean_face's_outermost_heavy_atom_ang": 0.1, "binding_energy_eV": {"r²SCAN": 60.49, "RPBE": 60.49, "PBEsol": 60.5}, "shifts": [{"from": "the substrate's own line", "eV": {"r²SCAN": -0.32, "RPBE": -0.32, "PBEsol": -0.31}, "initial-state_part_in_r²SCAN_eV": -0.36, "final-state_part_in_r²SCAN_eV": 0.04}], "in_r²SCAN": {"bader_charge_without_and_with_the_hole_e": [-0.07, -0.22], "correction_for_the_hole's_images_already_included_eV": 0.0}}, {"line": "Ir 4f7/2", "atom": "Ir5", "which_is": "surface Ir bonded to 9 Ir, and to Ti of the species", "atoms_like_it_with_itself": 2, "bond_lengths_ang": {"Ir": "2.63 to 2.80", "species Ti": [2.35]}, "height_over_the_clean_face's_outermost_heavy_atom_ang": 0.0, "binding_energy_eV": {"r²SCAN": 60.48, "RPBE": 60.48, "PBEsol": 60.48}, "shifts": [{"from": "the substrate's own line", "eV": {"r²SCAN": -0.33, "RPBE": -0.33, "PBEsol": -0.33}, "initial-state_part_in_r²SCAN_eV": -0.51, "final-state_part_in_r²SCAN_eV": 0.18}], "in_r²SCAN": {"bader_charge_without_and_with_the_hole_e": [-0.33, -0.45], "correction_for_the_hole's_images_already_included_eV": 0.0}}, {"line": "Ir 4f7/2", "atom": "Ir6", "which_is": "surface Ir bonded to 9 Ir, and to I of the species", "atoms_like_it_with_itself": 6, "bond_lengths_ang": {"Ir": "2.64 to 2.77", "species I": [2.73]}, "height_over_the_clean_face's_outermost_heavy_atom_ang": 0.0, "binding_energy_eV": {"r²SCAN": 60.44, "RPBE": 60.45, "PBEsol": 60.46}, "shifts": [{"from": "the substrate's own line", "eV": {"r²SCAN": -0.37, "RPBE": -0.36, "PBEsol": -0.35}, "initial-state_part_in_r²SCAN_eV": -0.38, "final-state_part_in_r²SCAN_eV": 0.01}], "in_r²SCAN": {"bader_charge_without_and_with_the_hole_e": [-0.05, -0.2], "range_of_the_like_atoms'_initial-state_shifts_from_this_one_eV": [-0.05, 0.05], "correction_for_the_hole's_images_already_included_eV": 0.0}}], "agreement_of_the_functionals": {"shifts_whose_sign_they_agree_on": 6, "shifts_whose_sign_they_disagree_on": 0, "their_mean_span": "0.13 eV, or 12% of the shifts' mean size"}, "clean_face's_top_atoms'_binding_energies_in_r²SCAN_eV": ["Ir bonded to 9 Ir, 0.0 Å deep: 60.34", "Ir bonded to 12 Ir, 2.2 Å deep: 60.96"], "structure": {"about": "In Å, with z along the outward normal. The atoms with lines are numbered, and the rest of the species and the slab's nearest atoms follow.", "cell_ang": [[10.844, 0.0, 0.0], [-5.422, 9.391, 0.0], [0.0, 0.0, 20.0]], "atoms": ["Ti1 0.00 0.00 0.00", "I2 1.93 6.67 0.33", "I3 -2.14 1.36 0.96", "Ir4 -2.12 1.24 -1.83", "Ir5 0.61 1.27 -1.88", "Ir6 3.34 1.19 -1.93", "I 3.38 2.77 0.29", "I 2.13 -1.36 0.96", "Ir -0.77 -1.17 -1.88", "Ir 1.93 3.55 -1.92", "Ir 3.32 -0.35 -4.08", "Ir 4.67 -1.13 -1.95", "Ir -4.80 1.21 -1.95", "Ir -0.74 1.98 -4.10", "Ir 4.68 2.00 -4.11", "Ir -3.45 3.58 -1.94", "Ir -0.76 3.58 -1.95", "Ir 1.98 1.99 -4.12", "Ir 2.00 -1.16 -1.81", "Ir 4.74 3.58 -1.90", "Ir 0.58 5.90 -1.90", "Ir -3.44 1.99 -4.10", "Ir 1.95 8.27 -1.91", "Ir 0.62 -0.36 -4.10", "Ir 3.35 5.93 -1.91", "Ir -2.09 -0.35 -4.08"]}, "run_times": ["the ground state of a slab in VASP, in PBEsol and then RPBE and then r²SCAN (69 atoms): 1,882 s on 16 vCPUs (AMD EPYC).", "a core hole of a slab in VASP, in PBEsol and then RPBE and then r²SCAN, 6 runs (69 atoms): 1,440 to 2,804 s each on 16 vCPUs (AMD EPYC, Intel Xeon)."]}